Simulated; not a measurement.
{"formula": "HfNb2Zn", "space_group": "P4/mmm", "property": "electric field gradients and quadrupole couplings", "method": {"name": "r²SCAN", "program": "dft", "known_error": "In our tests on 74 crystals, 83 quadrupole couplings of various elements lay typically 10% from the measured ones, and within 25% four times in five, though small ones can be far off."}, "notes": ["The gradients are for atoms at rest. Vzz is the tensor's principal value of largest size. A coupling is the size of eQVzz/h, for the isotope's tabulated quadrupole moment Q (Stone, IAEA, INDC(NDS)-0833, 2021).", "Spin–orbit coupling is left out, which can move the gradients at and beside Hf. In our tests it moved some heavy elements' by next to nothing, and Bi's in Bi₂Se₃ by over half."], "caution": "Some of these results are doubtful; see the notes after them.", "structure": {"cell": {"a": 3.976, "c": 4.524}, "sites": [["Hf", "1a", 0, 0, 0], ["Nb", "2e", 0, 0.5, 0.5], ["Zn", "1c", 0.5, 0.5, 0]], "relaxed_in": "r²SCAN", "starting_structure": "a calculated one from the Alexandria database"}, "values": {"sites": {"Hf": {"Vzz_1e21_V_per_m2": -9.78, "asymmetry": 0.0, "isotope": "177Hf", "quadrupole_coupling_size_MHz": 797, "highest_NQR_line_MHz": 171}, "Nb": {"Vzz_1e21_V_per_m2": -1.39, "asymmetry": 0.28, "Vzz_axis": "along c", "isotope": "93Nb", "quadrupole_coupling_size_MHz": 10.8, "highest_NQR_line_MHz": 1.78}, "Zn": {"Vzz_1e21_V_per_m2": -0.8, "asymmetry": 0.0, "isotope": "67Zn", "quadrupole_coupling_size_MHz": 2.35, "highest_NQR_line_MHz": 0.706}}}, "ground_state": {"method": "r²SCAN", "program": "dft", "energy_above_hull_meV_per_atom": 81, "magnetic_order": "none"}, "notes_on_the_results": {"notes": ["By Löwdin's projections, Nb's d orbitals hold 4.56 electrons, and dxy + dx²−y² − (dxz + dyz)/2 − dz² is −0.06, with z along the axis of Vzz. These counts move charge from anions to cations, so they compare only between sites with like neighbours, and to about 0.03 electron. A positive imbalance makes Vzz more positive, but uneven p orbitals, which aren't counted, often outweigh it.", "At Hf and Zn, a coarser mesh of k-points may change the gradient by up to a quarter, or by 0.04 × 10²¹ V/m² where it is small."]}, "run_times": {"this_property": ["r²SCAN single point with electric field gradients (4 atoms, 13,328 k-points): 22 s on 16 vCPUs (Intel Xeon).", "r²SCAN single point with electric field gradients (4 atoms, 5,400 k-points): 51 s on 4 vCPUs (Intel Xeon).", "r²SCAN single point (4 atoms, 2,880 k-points): 24 s on 4 vCPUs (Intel Xeon).", "Together these used 11 vCPU-minutes."]}}